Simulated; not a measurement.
{"formula": "AgHg2AlSe4", "space_group": "I-42m", "property": "band gap", "method": {"name": "HSE06, without phonons or spin–orbit coupling, but for the values that name the coupling", "program": "dft", "known_error": "In our tests on 80 compounds of Cu or Ag, HSE06 missed the measured gap by 0.35 eV on average, and was usually too narrow."}, "notes": ["The change that spin–orbit coupling makes to the gap is from HSE06 made self-consistent with it.", "The remaining notes are on the crystal's structure and ground state.", "The ground state's two gaps alone don't show whether spin–orbit coupling has inverted the bands."], "values": {"band_gap_eV": 0.99, "gap_type": "direct", "valence_top_at": "Γ", "conduction_bottom_at": "Γ", "least_direct_gap_eV": 0.99, "band_gap_with_spin_orbit_eV": 0.9, "least_direct_gap_with_spin_orbit_eV": 0.9}, "structure": {"cell": {"a": 6.064, "c": 11.554}, "sites": [["Ag", "2a", 0, 0, 0], ["Hg", "4d", 0, 0.5, 0.25], ["Al", "2b", 0, 0, 0.5], ["Se", "8i", 0.233, 0.233, 0.3857]], "relaxed_in": "r²SCAN+rVV10", "starting_structure": "a calculated one from the Alexandria database"}, "ground_state": {"method": "r²SCAN+rVV10", "program": "dft", "energy_above_hull_meV_per_atom": 17, "band_gap_eV": 0.43, "band_gap_with_spin_orbit_eV": 0.37, "magnetic_order": "none"}, "run_times": {"this_property": ["HSE06 single point with band energies (8 atoms, 75 k-points, bands at 2 k-points): 49 s on 16 vCPUs (AMD EPYC).", "HSE06 single point (8 atoms, 75 k-points): 80 s on 16 vCPUs (Intel Xeon).", "HSE06+SOC single point with band energies (8 atoms, 75 k-points, bands at 1 k-point): 93 s on 32 vCPUs (AMD EPYC).", "Together these used 84 vCPU-minutes."]}}